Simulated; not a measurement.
{"formula": "La6ScZn2", "space_group": "C2/m", "property": "magnetic ground state among collinear orders", "method": {"name": "r²SCAN", "program": "dft", "known_error": "On metals with no moment on V to Ni or in an f shell in our tests, it told rightly whether a magnet has a net moment or is an antiferromagnet in 4 of 7, gave moments to 7 of 18 that have no magnetic order, and made weak magnets' moments several times too large. Its competing phases and elements may have used any of our builds. Put on one zero, their energies agreed within 0.13 meV per atom in nine of ten, but about one magnetic run in fifty ended in another state."}, "notes": ["The moments are spins alone, and a site's is that within a sphere whose radius is about 0.4 of its atom's shortest bond.", "A label such as La1 counts that element's sites, in the structure's order.", "The polarisation is averaged over about 0.1 eV."], "caution": "Some of these results are doubtful; see the notes after them.", "structure": {"cell": {"a": 12.996, "b": 3.721, "c": 12.044, "beta": 108.52}, "sites": [["La", "4i", 0.0379, 0, 0.3221], ["La", "4i", 0.3079, 0, 0.3976], ["La", "4i", 0.3174, 0, 0.1227], ["Sc", "2a", 0, 0, 0], ["Zn", "4i", 0.3646, 0, 0.8328]], "relaxed_in": "r²SCAN", "starting_structure": "a calculated one from the Alexandria database"}, "values": {"magnetic_order": "ferrimagnetic", "kind_of_order_is_decided_in_this_method": false, "net_moment_μB_per_formula_unit": 0.35, "magnetisation_T": 0.015, "site_moments_μB": {"La1": 0.06, "La2": -0.08, "Sc": 0.13}, "spin_polarisation_at_fermi_level_percent": 10, "list_of_orders": [{"order": "weak moments", "energy_meV_per_magnetic_atom": 0}, {"order": "no moments", "energy_meV_per_magnetic_atom": 4.5}]}, "ground_state": {"method": "r²SCAN", "program": "dft", "energy_above_hull_meV_per_atom": 38}, "notes_on_the_results": {"notes": ["By their coarse meshes of k-points, the list's energies can be several meV off.", "The magnetic order is undecided, since a rougher run with opposed spins, which are slight within the atomic spheres, ended near or below parallel spins and wasn't followed up. The values are for the lowest of the other states. Spins are parallel out to 4.82 Å, and opposed in all of the La2–Sc pairs at 5.17 Å and in none of the La2–La2 pairs at 6.09 Å. DFT often gives a metal weak moments that the real one lacks, so this one's may not be real.", "No state is clearly lower than this one, of those found from ten collinear starts. The list's distances and energies, per magnetic atom, are from rougher runs with fewer k-points, on the structure relaxed from parallel spins. With the two compared states relaxed and with the full k-points, the best other state whose large spins aren't parallel, which has no moments, lies 4.1 meV per magnetic atom higher. One rougher run, whose opposed spins are slight within the atomic spheres, ended 2.8 meV per magnetic atom below parallel spins, and isn't counted among the other states. So parallel spins may lead by less or not at all. The atoms that count as magnetic here are 1/3 of the La and all of the Sc."]}}